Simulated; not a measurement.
{"material": "amorphous SiO₂/largely crystalline HfO₂ with an oxide layer of Ga, at 3.6×10¹⁴ cations/cm²", "family": "thinner and thicker dipole layers between amorphous silica and largely crystalline hafnia", "design": {"dopant": "Ga", "codopant": null, "share": 50, "cations": 4}, "added_cations_1e14_per_cm2": {"Ga": 3.63}, "method": "Learned potentials made this structure. NEP89 quenched the two films, and PET-MAD relaxed them, and then, with every mass set to 25 u, melted the middle of the stack at 5000 K, held it at 3200 K for 4.5 ps, cooled it to 1400 K in 9 ps and then to 100 K, and relaxed it. r²SCAN at 500 eV (PAW, Γ point, dipole correction) then relaxed it for up to 12 steps, towards 0.12 eV/Å. Atoms tagged 0 stayed where the potentials put them, and those tagged 2 moved as one body. The undoped stacks' and crystalline oxides' values were calculated beforehand in the DFT code, with the same PAW files. A threshold shift is the vacuum step of a blank, which is the same stack with a layer of HfO₂, less this stack's. The blank's layer has as many cations as this one. What HSE06 adds to the blank is taken from a blank with eight. No cell was tested for whether bonds still join the silica to the hafnia.", "check_against_measurements": "At this dose the method failed its check. With La, Al and Y, mean shifts from the blank were 0.165 V off, where predicting no shift gives 0.166, though the three came out in the measured order. From the stack with no layer, which wasn't the check's zero, they were 0.05 V off. The measured values were interpolated or scaled from other doses, and the other elements and quantities are unchecked at this one. No measured shift was compared for Ga.", "limits": "There is no silicon channel, gate metal or fixed charge, and the layer was put at the interface by hand. The potentials have no explicit long-range electrostatics. PET-MAD's energies favour large dipoles more than r²SCAN's do, so it probably exaggerates differences between layers. The slab's free faces can set its gap. The melt's height is fixed by an assumed volume for each oxide, which the added thickness mostly repeats.", "note": "This is one small glass. Its step scatters from glass to glass by 0.6 to 1.2 V, depending on the layer, so only the mean of many is a prediction. A state's shares are as the DFT code divides it among the atoms, and another division would give other shares.", "zero_of_the_shifts": "The blank only adds HfO₂ to HfO₂, which should shift nothing, yet its vacuum step lies 0.21 ± 0.05 V from that of the stack with no layer, for an unknown cause. So the zero of these shifts is unsure by about that much, and those from the blank were mostly more negative than the measured ones.", "threshold_shift_of_all_cells_V": {"mean": 0.1, "standard_error": 0.074, "cells": 126, "mean_from_the_stack_with_no_layer": 0.311}, "r2SCAN": {"vacuum_step_hafnia_less_silica_eV": -1.123, "slab_gap_eV": 3.788, "highest_filled_state_shares": {"O": 0.94, "Si": 0.0, "Hf": 0.05, "Ga": 0.0}, "lowest_empty_state_shares": {"O": 0.41, "Si": 0.01, "Hf": 0.55, "Ga": 0.03}, "threshold_shift_V": -0.127, "largest_force_left_eV_per_angstrom": 0.1, "dopants": {"Ga": {"effective_coordination_number": 3.81, "oxygen_bond_angstrom": 1.846, "share_of_its_oxygens_on_Si": 0.45, "share_of_its_oxygens_on_Hf": 0.55}}, "Si_O_Si_bridges": 42, "oxygens_on_one_Si": 12, "O_O_bonds": 0}, "structure_from_the_learned_potentials": {"cell_angstrom": [10.5, 10.5, 28.0], "elements": "O O Si O O O O O O Si Si Si Si O O Si O Si O O O Si Si O O Si O O Si O O O O Si O Si Si O O Si O O O O O O O O Si O O O Si O O O O Si Si Si Si O Si Si O O O O O Si O O Hf O O Hf O Hf Hf O O O Hf Hf O O Hf O Hf O Hf O O O Hf O Hf O O O O O Hf O O O O O O O O O O O O O O O O Hf O O Hf Hf O O O Hf O O Hf Hf O O O Hf O O Hf Hf O Hf Hf Hf O O O O Ga Ga O Ga O Ga", "tags": "1100100101001000111011101110101010011110011010010110010101100001001110102121212121212111222222121111122122221112111121111112112222112222122121221111111111", "positions_angstrom": [[0.739, 5.355, 14.657], [4.498, 8.506, 10.1], [0.344, 5.976, 6.426], [9.718, 9.804, 5.615], [3.527, 4.583, 10.254], [4.152, 6.838, 8.113], [7.251, 0.693, 5.499], [8.654, 4.394, 11.536], [0.529, 8.757, 7.733], [6.183, 1.057, 14.932], [0.458, 9.596, 9.106], [3.5, 6.407, 6.686], [6.853, 7.698, 12.667], [6.832, 5.11, 6.976], [0.654, 3.058, 8.158], [5.507, 4.121, 6.845], [7.074, 10.192, 9.993], [8.363, 9.739, 10.893], [7.89, 5.661, 9.358], [6.113, 8.684, 8.119], [2.135, 1.889, 10.242], [4.836, 3.699, 9.927], [7.416, 5.167, 10.83], [4.323, 5.068, 6.229], [1.251, 6.554, 10.977], [1.47, 8.038, 11.567], [6.444, 1.11, 16.512], [5.189, 3.599, 8.353], [0.765, 2.062, 9.423], [5.562, 2.706, 5.973], [6.906, 6.328, 11.825], [8.28, 10.356, 7.702], [3.813, 0.025, 11.604], [6.818, 10.139, 8.386], [4.544, 0.043, 5.583], [3.386, 1.548, 11.221], [6.694, 6.624, 15.708], [5.154, 10.336, 14.557], [9.531, 9.289, 9.881], [5.759, 1.071, 6.136], [3.595, 9.379, 7.733], [5.476, 8.526, 12.502], [1.568, 2.462, 14.878], [9.48, 6.137, 7.356], [4.66, 2.19, 10.497], [8.721, 3.647, 7.706], [3.735, 7.748, 5.724], [1.477, 9.1, 10.288], [0.486, 8.895, 6.099], [10.028, 2.435, 10.395], [8.017, 8.601, 12.006], [1.92, 6.02, 6.904], [4.563, 8.34, 8.537], [9.575, 2.471, 13.113], [1.916, 9.595, 5.654], [6.164, 4.195, 10.693], [0.292, 7.362, 5.53], [4.214, 8.956, 11.6], [8.942, 0.949, 13.335], [8.717, 0.44, 6.231], [3.476, 9.358, 6.105], [0.119, 4.393, 5.947], [10.071, 3.192, 6.942], [9.815, 3.311, 11.723], [9.642, 1.796, 6.229], [0.574, 0.648, 8.729], [3.002, 8.067, 12.145], [0.594, 8.366, 12.892], [6.403, 5.051, 15.493], [8.234, 5.179, 7.843], [8.791, 0.497, 11.794], [5.866, 0.78, 7.732], [6.647, 5.999, 20.974], [3.092, 0.687, 18.927], [4.898, 7.113, 20.683], [4.882, 7.765, 18.509], [6.646, 4.626, 22.446], [2.872, 4.258, 17.86], [1.4, 3.336, 22.074], [5.374, 7.351, 16.45], [3.149, 4.627, 22.445], [8.092, 9.256, 17.396], [8.399, 8.586, 22.07], [4.837, 1.123, 18.0], [1.401, 9.841, 20.488], [0.348, 7.682, 16.209], [8.554, 7.725, 18.471], [9.771, 3.826, 16.489], [3.147, 5.999, 20.972], [3.148, 9.876, 22.446], [10.148, 0.753, 20.97], [10.148, 4.629, 22.447], [3.149, 2.186, 22.501], [6.649, 7.436, 22.499], [3.989, 9.187, 15.845], [1.4, 4.59, 20.49], [3.247, 1.336, 14.454], [9.951, 6.224, 18.553], [0.03, 8.682, 18.683], [7.442, 1.072, 13.955], [6.992, 7.366, 14.27], [8.397, 4.591, 20.491], [8.399, 3.335, 22.074], [3.614, 0.72, 16.382], [10.148, 2.187, 22.498], [3.148, 7.435, 22.497], [4.898, 1.864, 20.684], [10.148, 7.438, 22.498], [1.684, 2.767, 17.798], [4.647, 3.168, 17.55], [3.002, 2.191, 12.655], [8.397, 9.84, 20.486], [8.121, 6.656, 16.579], [10.133, 0.911, 18.695], [3.282, 6.277, 18.789], [2.53, 10.025, 14.37], [8.398, 7.115, 20.683], [2.677, 8.674, 17.714], [9.911, 10.484, 14.161], [8.229, 0.615, 17.805], [2.874, 4.994, 13.223], [6.617, 1.012, 18.942], [0.744, 9.119, 14.752], [6.648, 0.75, 20.974], [0.908, 0.055, 16.429], [5.154, 2.379, 14.684], [10.148, 9.879, 22.44], [1.4, 8.586, 22.07], [4.898, 9.837, 20.489], [1.4, 1.867, 20.683], [1.34, 10.295, 18.342], [10.038, 5.686, 16.314], [4.899, 4.588, 20.488], [6.649, 2.186, 22.5], [6.649, 9.877, 22.445], [4.899, 8.583, 22.073], [8.975, 1.428, 16.256], [8.398, 1.866, 20.683], [3.148, 0.75, 20.974], [0.277, 2.121, 16.49], [1.398, 7.116, 20.682], [1.337, 7.227, 18.174], [10.147, 6.001, 20.974], [4.899, 3.334, 22.072], [6.653, 7.017, 18.899], [0.785, 3.994, 11.989], [1.42, 5.483, 17.182], [2.853, 7.686, 15.116], [2.335, 5.204, 11.425], [1.394, 3.859, 13.71], [5.062, 9.526, 17.652], [2.574, 5.968, 14.798], [3.473, 4.713, 15.914], [5.138, 3.858, 15.845]]}, "structure_after_r2SCAN": {"cell_angstrom": [10.5, 10.5, 28.0], "elements": "O O Si O O O O O O Si Si Si Si O O Si O Si O O O Si Si O O Si O O Si O O O O Si O Si Si O O Si O O O O O O O O Si O O O Si O O O O Si Si Si Si O Si Si O O O O O Si O O Hf O O Hf O Hf Hf O O O Hf Hf O O Hf O Hf O Hf O O O Hf O Hf O O O O O Hf O O O O O O O O O O O O O O O O Hf O O Hf Hf O O O Hf O O Hf Hf O O O Hf O O Hf Hf O Hf Hf Hf O O O O Ga Ga O Ga O Ga", "tags": "1100100101001000111011101110101010011110011010010110010101100001001110102121212121212111222222121111122122221112111121111112112222112222122121221111111111", "positions_angstrom": [[0.778, 5.908, 14.634], [4.516, 8.425, 10.109], [0.344, 5.976, 6.426], [9.718, 9.804, 5.615], [3.582, 4.649, 10.261], [4.152, 6.838, 8.113], [7.251, 0.693, 5.499], [8.719, 4.511, 11.498], [0.529, 8.757, 7.733], [6.192, 1.53, 14.815], [0.458, 9.596, 9.106], [3.5, 6.407, 6.686], [6.931, 7.842, 12.623], [6.832, 5.11, 6.976], [0.654, 3.058, 8.158], [5.507, 4.121, 6.845], [7.069, 10.241, 9.985], [8.384, 9.878, 10.884], [7.9, 5.717, 9.334], [6.113, 8.684, 8.119], [2.234, 1.92, 10.144], [4.893, 3.762, 9.931], [7.455, 5.268, 10.824], [4.323, 5.068, 6.229], [1.274, 6.712, 11.033], [1.514, 8.2, 11.605], [6.513, 1.627, 16.389], [5.189, 3.599, 8.353], [0.825, 2.064, 9.404], [5.562, 2.706, 5.973], [6.97, 6.455, 11.803], [8.28, 10.356, 7.702], [3.867, 0.062, 11.45], [6.818, 10.139, 8.386], [4.544, 0.043, 5.583], [3.473, 1.591, 11.139], [6.829, 6.995, 15.692], [5.234, 10.758, 14.467], [9.541, 9.359, 9.893], [5.759, 1.071, 6.136], [3.595, 9.379, 7.733], [5.539, 8.65, 12.488], [1.555, 2.99, 14.819], [9.48, 6.137, 7.356], [4.763, 2.245, 10.466], [8.721, 3.647, 7.706], [3.735, 7.748, 5.724], [1.516, 9.183, 10.275], [0.486, 8.895, 6.099], [10.154, 2.522, 10.414], [8.096, 8.736, 11.989], [1.92, 6.02, 6.904], [4.563, 8.34, 8.537], [9.691, 2.642, 13.064], [1.916, 9.595, 5.654], [6.2, 4.296, 10.704], [0.292, 7.362, 5.53], [4.27, 9.016, 11.57], [8.923, 1.201, 13.275], [8.717, 0.44, 6.231], [3.476, 9.358, 6.105], [0.119, 4.393, 5.947], [10.071, 3.192, 6.942], [9.916, 3.466, 11.68], [9.642, 1.796, 6.229], [0.574, 0.648, 8.729], [3.05, 8.181, 12.187], [0.678, 8.655, 12.907], [6.558, 5.417, 15.578], [8.234, 5.179, 7.843], [8.755, 0.679, 11.75], [5.866, 0.78, 7.732], [6.797, 6.788, 20.879], [3.204, 1.362, 18.84], [5.049, 7.902, 20.588], [5.05, 8.262, 18.356], [6.796, 5.415, 22.351], [2.995, 4.812, 17.83], [1.55, 4.125, 21.979], [5.528, 7.776, 16.38], [3.299, 5.416, 22.35], [8.186, 9.838, 17.3], [8.549, 9.375, 21.975], [4.966, 1.607, 17.924], [1.551, 10.63, 20.392], [0.405, 8.221, 16.211], [8.709, 8.333, 18.357], [9.805, 4.365, 16.53], [3.297, 6.788, 20.876], [3.298, 10.665, 22.351], [10.298, 1.542, 20.875], [10.298, 5.418, 22.352], [3.299, 2.975, 22.406], [6.799, 8.224, 22.404], [4.057, 9.698, 15.747], [1.55, 5.379, 20.395], [3.192, 1.853, 14.449], [10.116, 6.85, 18.52], [0.176, 9.322, 18.618], [7.438, 1.536, 13.829], [7.14, 7.598, 14.215], [8.547, 5.38, 20.396], [8.549, 4.124, 21.978], [3.718, 1.199, 16.311], [10.299, 2.976, 22.403], [3.298, 8.224, 22.401], [5.049, 2.653, 20.588], [10.299, 8.227, 22.403], [1.815, 3.351, 17.686], [4.726, 3.661, 17.504], [3.113, 2.286, 12.543], [8.547, 10.629, 20.391], [8.241, 7.162, 16.555], [10.254, 1.607, 18.505], [3.422, 6.919, 18.689], [2.588, 10.484, 14.321], [8.548, 7.904, 20.587], [2.773, 9.312, 17.626], [9.789, 10.678, 14.138], [8.315, 1.208, 17.658], [2.892, 5.321, 13.212], [6.766, 1.707, 18.831], [0.804, 9.563, 14.719], [6.798, 1.539, 20.878], [1.003, 0.624, 16.308], [5.147, 2.843, 14.592], [10.298, 10.668, 22.344], [1.55, 9.375, 21.975], [5.048, 10.626, 20.394], [1.55, 2.656, 20.588], [1.485, 10.908, 18.227], [10.143, 6.202, 16.34], [5.049, 5.377, 20.393], [6.799, 2.974, 22.404], [6.799, 10.666, 22.35], [5.049, 9.372, 21.977], [9.053, 1.949, 16.067], [8.548, 2.655, 20.587], [3.298, 1.539, 20.879], [0.311, 2.668, 16.487], [1.548, 7.904, 20.586], [1.484, 7.838, 18.074], [10.298, 6.79, 20.879], [5.049, 4.124, 21.977], [6.827, 7.596, 18.817], [0.848, 4.218, 11.958], [1.547, 6.046, 17.148], [2.924, 8.132, 15.135], [2.422, 5.386, 11.382], [1.294, 4.404, 13.712], [5.197, 10.029, 17.551], [2.676, 6.426, 14.729], [3.584, 5.218, 15.866], [5.21, 4.288, 15.798]]}, "run_times": ["melt and quench of 2 cells with the learned potential PET-MAD, 64 runs (154 atoms): 1,950 to 4,652 s each on 4 vCPUs (AMD EPYC, Intel Xeon).", "r²SCAN relaxation, 128 runs (154 atoms): 86 to 663 s each on 16 vCPUs (AMD EPYC, Intel Xeon).", "HSE06 single point, 4 runs (154 atoms): 330 to 685 s each on 16 vCPUs (AMD EPYC, Intel Xeon)."]}